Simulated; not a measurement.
{"formula": "Sr3VSi2O8", "space_group": "P-3m1", "property": "dielectric response", "method": {"name": "r²SCAN+U (U = 1 eV on V) finite displacements for the vibrations and the Born charges, by forces and Berry phases, and HSE06 perturbation theory for the electronic permittivity, at 0 K, in its magnetic order and averaged over that order's domains", "program": "dft", "known_error": "In our tests of this method on magnetic insulators in which HSE06 gave a value, most of them with a U, the electronic permittivity was typically 5% from the measured one (12 crystals, whose mean errors reached 10%), and the static one typically 7% (15, many measured at room temperature, whose mean errors reached 21%)."}, "notes": ["Perturbation theory here doesn't take r²SCAN with spin, so the electronic permittivity is HSE06's, on the same structure.", "The indices and the reflectance, at normal incidence, hold well below the gap and above the vibrations, and the polarisability is by Clausius and Mossotti's relation. A single permittivity is a mean over directions, and the single index and the reflectance follow from the mean electronic permittivity. The principal indices are listed lowest first, and the birefringence is their spread.", "Tensors have x along a and y in the plane of a and b, and a Born tensor is that of the atom at its site's listed position, with a row for each direction of the field. An element's sites are numbered in the structure's order.", "The listed frequencies are harmonic, at Γ and transverse, with each degenerate set given once, and a negative one is imaginary. Stability away from Γ wasn't calculated.", "The remaining notes are on the crystal's structure and ground state.", "In our tests on oxides, the gap in r²SCAN with a U missed measured ones by 0.5 eV on average, and was about as often too wide as too narrow.", "r²SCAN+U can choose the wrong magnetic order, or give one to a crystal that really has none."], "caution": "Some of these results are doubtful; see the notes after them.", "values": {"static_permittivity": null, "electronic_permittivity": 3.18, "ionic_permittivity": null, "refractive_index": 1.78, "principal_refractive_indices": [1.773, 1.773, 1.802], "birefringence": 0.029, "reflectance_below_the_gap": 0.079, "electronic_polarisability_Å3_per_formula_unit": 18.2, "static_permittivity_tensor": null, "electronic_permittivity_tensor": [[3.14, 0, 0], [0, 3.14, 0], [0, 0, 3.25]], "born_charges_e": [{"site": "Sr1", "mean": 2.6, "tensor": [[2.47, 0, 0], [0, 2.47, 0], [0, 0, 2.85]]}, {"site": "Sr2", "mean": 2.58, "tensor": [[2.52, 0, 0], [0, 2.52, 0], [0, 0, 2.7]]}, {"site": "V", "mean": 1.89, "tensor": [[1.84, 0, 0], [0, 1.84, 0], [0, 0, 1.98]]}, {"site": "Si", "mean": 3.17, "tensor": [[3.11, 0, 0], [0, 3.11, 0], [0, 0, 3.28]]}, {"site": "O1", "mean": -2.0, "tensor": [[-1.54, 0, 0], [0, -1.54, 0], [0, 0, -2.93]]}, {"site": "O2", "mean": -2.0, "tensor": [[-2.31, 0.4, -0.44], [0.4, -1.85, 0.26], [-0.34, 0.2, -1.82]]}], "infrared_active_frequencies_cm-1": [-52, 133, 146, 148, 202, 270, 349, 371, 500, 505, 884, 891, 1034], "permittivity_that_each_adds": null, "other_optical_frequencies_cm-1": [89, 90, 130, 148, 152, 213, 291, 364, 505, 546, 889, 908, 1037], "highest_polar_longitudinal_frequency_cm-1": 1123}, "structure": {"cell": {"a": 5.474, "c": 6.98}, "sites": [["Sr", "1a", 0, 0, 0], ["Sr", "2d", "1/3", "2/3", 0.3424], ["V", "1b", 0, 0, 0.5], ["Si", "2d", "1/3", "2/3", 0.7832], ["O", "2d", "1/3", "2/3", 0.0112], ["O", "6i", 0.1741, 0.8259, 0.6914]], "relaxed_in": "r²SCAN+U (U = 1 eV on V)", "starting_structure": "a calculated one from the Alexandria database"}, "ground_state": {"method": "r²SCAN+U", "program": "dft", "energy_above_hull_meV_per_atom": 4, "magnetic_order": "antiferromagnetic"}, "notes_on_the_results": {"notes": ["The static permittivity is too unsure to count as a result. A vibration at Γ is imaginary, at 52i cm⁻¹, so in r²SCAN+U the crystal would distort, unless zero-point motion or heat holds it. The ions' response holds only at a minimum. Moving the atoms along the vibration at 52i cm⁻¹ would lower the space group to Cm or C2, or further, depending on how its components are combined. From the electrons and the real vibrations alone, the static permittivity would be 11.2 in the plane of a and b and 9.45 along c, with a mean of 10.6. That leaves out a polar vibration that came out imaginary or at zero, so a real crystal's value may be far higher for a field along that vibration's dipole.", "The lowest optical vibration's kinetic energy is 49% Sr and 48% O, and the highest one's 56% O and 44% Si.", "By site, the lowest vibration's kinetic energy is 48% Sr1 and 40% O1.", "The structure's symmetry forbids piezoelectricity.", "For comparison, the crystal was relaxed again and calculated wholly in PBEsol, with a U of 2.4 eV on V. Its volume there is 1.3% smaller. Its gap on the k-mesh is then 2.40 eV. That gives a mean electronic permittivity of 3.61 and no firm static one, with the lowest vibration at 61i cm⁻¹. That relaxation, and any run in PBEsol with phonons or Berry phases, count in this record's times, but not in its values."]}, "run_times": {"this_property": ["r²SCAN+U finite-difference Γ-point phonons with their ground state (28 atoms, 32 k-points, spin-polarised): 6.5 min on 16 vCPUs (Intel Xeon).", "r²SCAN+U single point with Berry-phase polarisation, 27 runs (28 atoms, 60 k-points, spin-polarised): 11 to 75 s each on 16 vCPUs, summing to 18 min.", "HSE06 single point (28 atoms, 8 k-points, spin-polarised): 31 s on 16 vCPUs (Intel Xeon).", "HSE06 DFPT permittivity and Born charges with their ground state (28 atoms, 8 k-points, spin-polarised): 7.1 min on 32 vCPUs (Intel Xeon).", "PBEsol+U single point (28 atoms, 32 k-points, spin-polarised): 22 s on 4 vCPUs (AMD EPYC).", "PBEsol+U single point (28 atoms, 120 k-points, spin-polarised): 16 s on 16 vCPUs (AMD EPYC).", "PBEsol+U relaxation (28 atoms, 32 k-points, spin-polarised, 6 steps): 14 s on 16 vCPUs (AMD EPYC).", "PBEsol+U single point with band energies, 2 runs (28 atoms, 120 k-points, spin-polarised): 18 s (bands at 10 k-points) and 28 s (bands at 75 k-points) on 16 vCPUs (AMD EPYC).", "PBEsol+U DFPT Γ-point phonons, permittivity and Born charges with their ground state (28 atoms, 48 k-points, further k-points of its own for the field's response, spin-polarised): 3.1 min on 16 vCPUs (Intel Xeon).", "Together these used 12 vCPU-hours."]}}